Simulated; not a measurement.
{"material": "amorphous Si₄₈Sr₂₉Ta₂₃ oxynitride with 32% N", "family": "silicate, aluminate and oxynitride glasses", "design": {"Al": 0, "Mg": 0, "Sr": 29, "La": 0, "Y": 0, "Sc": 0, "Ta": 23, "Ti": 0, "nitrogen": 32}, "nominal_atomic_percent": {"Si": 18.65, "Sr": 11.27, "Ta": 8.94, "O": 41.58, "N": 19.56}, "method": "A learned potential (a NEP fitted to r²SCAN) cooled 16 melts of about 399 atoms from 3753 K at 7 K/ps in LAMMPS. Anions were kept from pairing in the melts, and any percentage of N in the name is of the anions. The densities and neighbours are the potential's, at 300 K, over the 16 that stayed amorphous. The mean coordination counts the anions around a cation, which lie within 2.1 Å of Si, 3.3 Å of Sr and 2.6 Å of Ta, or 0.1 Å more for nitrogen. The neighbours are counted in the same way. The rest are means over small cells, which the potential quenched faster. r²SCAN in the DFT code relaxed the atoms without spin, in a cell whose volume the potential had set, and HSE06 was run on the result. A gap lies between a cell's highest filled and lowest empty levels at Γ, so tail and defect states count. The formation energy is from the elements' crystals and O₂ and N₂ molecules, with no correction. The quench is many orders of magnitude faster than any real melt's, and the glass has no hydrogen or pores, so a deposited film may be denser or lighter. This composition may crystallise, unmix or lose nitrogen when it is really melted.", "check_against_measurements": {"summary": "This method's density was compared with 56 measurements on bulk silicate, aluminate and oxynitride glasses, of which 23 were new after the potential's last refit. It was 4% low on average and 11% low at worst, in the only glass with Ta, and a change between two glasses was off by 3.7% (root mean square). Only one glass had Ti, and every one with nitrogen also had Mg, Sr, Sc, Y or La. The number density is the same quantity over the known mean mass, so it has the same errors. No deposited film was compared, and nor was any gap, formation energy or coordination number.", "properties": {"density": {"bar": "met", "least_change_taken_as_resolved": "8%"}, "number density": {"bar": "met", "least_change_taken_as_resolved": "8%"}}}, "density_g_per_cm3": {"mean": 4.606, "standard_error": 0.018}, "atoms_per_nm3": {"mean": 68.15, "standard_error": 0.224}, "mean_coordination": {"mean": 5.138, "standard_error": 0.015}, "formation_energy_ev_per_atom": {"mean": -2.409, "standard_error": 0.011}, "r2scan_gap_ev": {"mean": 2.83, "standard_error": 0.134}, "hse06_gap_ev": {"mean": 3.75, "standard_error": 0.141}, "each_glass_density_g_per_cm3": [4.585, 4.557, 4.532, 4.431, 4.699, 4.644, 4.728, 4.6, 4.555, 4.582, 4.675, 4.637, 4.587, 4.59, 4.63, 4.658], "neighbours": {"Si": {"O": {"number": 2.499, "distance_angstrom": 1.652}, "N": {"number": 1.503, "distance_angstrom": 1.715}}, "Sr": {"O": {"number": 5.171, "distance_angstrom": 2.672}, "N": {"number": 1.788, "distance_angstrom": 2.854}}, "Ta": {"O": {"number": 2.878, "distance_angstrom": 2.021}, "N": {"number": 2.336, "distance_angstrom": 2.018}}}, "small_cells": {"asked": 6, "relaxed": 6, "with_hse06": 6, "whose_relaxation_ended_early": 0, "with_crystalline_order": 0}, "run_times": ["a learned potential's quench at 7 K/ps in LAMMPS, 4 melts to a run, 4 runs (399 to 401 atoms): 3,568 to 4,222 s each on 4 vCPUs (AMD EPYC).", "a learned potential's quench of 6 small cells in LAMMPS (77 atoms): 264 s on 4 vCPUs (AMD EPYC).", "r²SCAN relaxation, 6 runs (77 to 82 atoms): 49 to 181 s each on 16 vCPUs (AMD EPYC, Intel Xeon).", "r²SCAN single point, 6 runs (77 to 82 atoms): 7 to 11 s each on 16 vCPUs (AMD EPYC).", "HSE06 single point, 6 runs (77 to 82 atoms): 13 to 23 s each on 16 vCPUs (AMD EPYC)."]}